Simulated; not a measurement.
{"material": "amorphous Sb₂₄Si₁₁Se₃₆.₄Te₂₈.₆", "family": "chalcogenide glasses", "design": {"Ge": 0, "As": 0, "Sb": 24, "Si": 11, "Ga": 0, "chalcogens": {"Se": 56, "Te": 44}}, "nominal_atomic_percent": {"Sb": 24, "Si": 11, "Se": 36.4, "Te": 28.6}, "method": "One small cell of this glass, which a learned potential quenched from the melt. r²SCAN-D3 in the DFT code relaxed the atoms without spin, in a cell whose volume the potential had set, and HSE06 was run on the result. A gap lies between a cell's highest filled and lowest empty levels at Γ. The gap without tail states leaves about four orbitals per hundred atoms out of each band. The formation energy is from the elements' crystals, with no correction. The quench is many orders of magnitude faster than any real melt's, and the glass has no hydrogen or pores, so a deposited film may be denser or lighter. This composition may crystallise or unmix when it is really melted. In tests r²SCAN-D3 lowered the potential's resting cells by 20 to 75 meV/atom, so the potential's structures are approximate. No glass with Sb and without Ge was compared with measurements. In such selenides this potential has given Sb four Se at 2.72 Å, where measured Ge–Ga–Sb–Se glasses have three at 2.58 Å, so this network may be its artefact.", "check_against_measurements": "None of these values has been checked against measurements.", "atoms_in_the_cell": {"Sb": 20, "Se": 30, "Si": 9, "Te": 24}, "shows_crystalline_order": false, "formation_energy_ev_per_atom": -0.154, "relaxation": {"converged": true, "steps": 22, "energy_change_ev": -2.089, "largest_force_left_ev_per_angstrom": 0.071}, "structure_from_the_learned_potential": {"cubic_cell_side_angstrom": 14.069, "positions_angstrom": {"Sb": [[11.242, 10.961, 11.851], [4.488, 4.554, 8.228], [9.057, 2.213, 13.427], [7.88, 3.465, 6.762], [8.801, 13.424, 7.816], [10.829, 2.53, 9.991], [1.133, 9.196, 2.637], [13.538, 9.674, 13.22], [0.16, 1.672, 4.562], [4.718, 5.414, 13.452], [9.192, 7.819, 13.211], [0.691, 3.864, 7.755], [1.82, 13.992, 7.668], [6.8, 0.048, 4.21], [10.104, 7.047, 4.528], [2.994, 13.99, 2.265], [5.501, 9.628, 2.734], [2.728, 9.85, 8.665], [0.282, 5.636, 0.014], [8.166, 6.068, 9.787]], "Se": [[11.056, 12.011, 8.344], [11.643, 10.622, 4.877], [12.892, 3.939, 12.727], [5.961, 5.195, 6.194], [5.836, 5.158, 1.692], [12.751, 7.024, 4.34], [8.392, 9.493, 3.127], [3.383, 13.997, 13.741], [4.574, 7.629, 4.132], [4.368, 2.035, 2.893], [3.096, 10.702, 1.972], [9.786, 10.998, 14.023], [0.886, 1.672, 1.933], [7.459, 3.59, 9.399], [1.02, 6.625, 11.775], [12.163, 8.587, 7.709], [8.573, 9.567, 6.935], [6.479, 1.994, 13.936], [12.81, 5.166, 9.154], [10.063, 8.715, 10.953], [6.751, 8.894, 13.385], [5.668, 11.017, 4.976], [8.956, 12.737, 5.047], [1.225, 13.445, 5.19], [10.033, 0.384, 0.948], [6.599, 12.388, 0.657], [2.842, 3.593, 13.761], [3.382, 7.39, 0.449], [8.406, 5.47, 12.301], [2.272, 5.051, 3.212]], "Si": [[0.02, 4.748, 10.976], [12.979, 8.898, 5.593], [10.775, 10.245, 6.958], [2.671, 3.203, 1.94], [5.644, 14.007, 13.434], [10.464, 1.709, 2.736], [7.628, 10.982, 13.218], [7.911, 10.639, 4.989], [4.006, 6.328, 2.369]], "Te": [[13.037, 0.735, 10.185], [1.845, 3.162, 10.247], [13.531, 11.194, 1.496], [3.282, 2.249, 6.58], [5.411, 7.037, 10.099], [8.204, 2.495, 3.6], [5.582, 13.604, 10.943], [11.878, 3.804, 2.43], [10.486, 1.589, 7.312], [11.871, 0.194, 4.153], [3.994, 12.244, 7.82], [10.132, 5.333, 6.739], [12.227, 7.521, 0.481], [9.146, 0.568, 11.126], [2.276, 6.126, 7.401], [0.188, 11.428, 9.315], [1.485, 12.027, 11.687], [9.635, 5.394, 2.262], [6.127, 0.838, 6.86], [1.293, 9.661, 5.451], [7.346, 11.483, 10.737], [12.939, 13.744, 12.668], [5.32, 8.638, 7.902], [3.416, 10.0, 11.4]]}}, "structure_relaxed_by_dft": {"cubic_cell_side_angstrom": 14.069, "positions_angstrom": {"Sb": [[11.64, 11.001, 11.853], [4.426, 4.428, 8.347], [8.787, 2.139, 13.378], [7.805, 3.331, 6.696], [8.946, 13.322, 7.829], [10.334, 2.855, 9.94], [1.493, 9.876, 2.386], [13.98, 9.895, 13.256], [13.981, 1.827, 4.572], [4.35, 5.335, 13.236], [9.694, 7.762, 13.329], [0.402, 3.91, 7.768], [1.3, 13.753, 7.388], [6.579, 0.016, 4.441], [10.212, 7.092, 4.792], [2.382, 13.711, 1.774], [5.98, 9.67, 2.624], [2.58, 9.635, 8.683], [0.216, 5.764, 0.252], [8.182, 6.205, 9.664]], "Se": [[11.428, 12.287, 7.834], [11.69, 10.396, 4.582], [12.488, 4.338, 12.967], [5.768, 4.979, 6.253], [5.935, 5.013, 1.185], [12.803, 6.676, 4.51], [8.561, 9.675, 3.178], [3.444, 13.708, 13.412], [5.112, 7.542, 3.91], [4.002, 1.481, 2.816], [3.466, 11.589, 2.784], [10.137, 10.762, 0.104], [0.459, 2.35, 2.047], [7.585, 3.659, 9.488], [1.07, 6.582, 11.964], [12.358, 8.655, 7.571], [8.808, 9.74, 7.091], [6.241, 1.784, 13.612], [12.537, 5.545, 9.358], [10.426, 8.763, 11.015], [7.148, 8.689, 13.791], [5.772, 10.811, 5.115], [8.911, 12.834, 5.105], [0.843, 13.477, 4.786], [9.861, 0.453, 0.941], [6.88, 12.34, 0.551], [2.692, 3.407, 13.834], [3.346, 7.354, 0.497], [8.609, 5.623, 12.133], [2.806, 4.965, 3.379]], "Si": [[13.652, 5.039, 11.175], [13.096, 8.74, 5.388], [11.038, 10.35, 6.783], [2.631, 3.122, 2.046], [5.713, 13.672, 13.171], [10.138, 1.81, 2.745], [8.004, 10.76, 13.374], [8.016, 10.659, 5.149], [4.346, 6.246, 2.245]], "Te": [[13.051, 1.171, 10.339], [1.112, 3.021, 10.392], [13.633, 11.685, 1.406], [2.606, 2.171, 6.754], [5.341, 6.92, 9.838], [7.837, 2.521, 3.621], [5.827, 12.933, 10.784], [11.354, 3.99, 2.306], [10.505, 1.61, 7.407], [11.732, 0.278, 3.947], [3.538, 12.163, 7.689], [10.092, 5.153, 6.746], [12.72, 7.986, 0.986], [9.452, 0.475, 11.171], [2.212, 6.031, 7.584], [13.911, 10.888, 9.655], [1.517, 12.023, 11.556], [9.309, 5.789, 2.432], [6.095, 0.66, 7.061], [1.348, 9.61, 5.22], [7.913, 11.073, 10.848], [13.517, 13.989, 12.726], [5.277, 8.686, 7.722], [3.421, 9.738, 11.309]]}}, "run_times": ["a learned potential's quench at 0.5 K/ps in LAMMPS, 4 melts to a run, 4 runs (399 to 401 atoms): 4,521 to 5,922 s each on 4 vCPUs (AMD EPYC).", "a learned potential's quench of 6 small cells in LAMMPS (82 atoms): 234 s on 4 vCPUs (AMD EPYC).", "r²SCAN-D3 relaxation, 6 runs (77 to 83 atoms): 145 to 567 s each on 16 vCPUs (AMD EPYC, Intel Xeon).", "r²SCAN-D3 single point, 6 runs (77 to 83 atoms): 10 to 20 s each on 16 vCPUs (AMD EPYC, Intel Xeon).", "HSE06 single point, 6 runs (77 to 83 atoms): 29 to 60 s each on 16 vCPUs (AMD EPYC, Intel Xeon)."]}